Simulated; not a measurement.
{"formula": "Rb2Zn3PtF12", "space_group": "R-3m", "property": "electric field gradients and quadrupole couplings", "method": {"name": "r²SCAN", "program": "dft", "known_error": "In our tests on 74 crystals, 83 quadrupole couplings of various elements lay typically 10% from the measured ones, and within 25% four times in five, though small ones can be far off."}, "notes": ["The gradients are for atoms at rest. Vzz is the tensor's principal value of largest size. A coupling is the size of eQVzz/h, for the isotope's tabulated quadrupole moment Q (Stone, IAEA, INDC(NDS)-0833, 2021). A site's number counts its element's sites in the structure's order.", "Spin–orbit coupling is left out, which can move the gradients at and beside Pt. In our tests it moved some heavy elements' by next to nothing, and Bi's in Bi₂Se₃ by over half.", "The remaining notes are on the crystal's structure and ground state.", "In our tests on compounds of Rh, Ir, Pd, Pt or Au with oxygen or a halogen, the gap in r²SCAN was typically 30 to 50% narrower than HSE06's, which may itself be too wide."], "structure": {"cell": {"a": 7.254, "c": 18.801}, "sites": [["Rb", "6c", 0, 0, 0.3988], ["Zn", "9d", 0.5, 0, 0.5], ["Pt", "3a", 0, 0, 0], ["F", "18h", 0.1311, 0.8689, 0.945], ["F", "18h", 0.1329, 0.8671, 0.1889]], "relaxed_in": "r²SCAN", "starting_structure": "a calculated one from the Alexandria database"}, "values": {"sites": {"Rb": {"Vzz_1e21_V_per_m2": 1.47, "asymmetry": 0.0, "isotope": "87Rb", "quadrupole_coupling_size_MHz": 4.74, "highest_NQR_line_MHz": 2.37}, "Zn": {"Vzz_1e21_V_per_m2": 8.58, "asymmetry": 0.18, "Vzz_axis": "towards a neighbouring F", "isotope": "67Zn", "quadrupole_coupling_size_MHz": 25.3, "highest_NQR_line_MHz": 7.54}, "Pt": {"Vzz_1e21_V_per_m2": null}, "F1": {"Vzz_1e21_V_per_m2": 21.1, "asymmetry": 0.17}, "F2": {"Vzz_1e21_V_per_m2": 7.92, "asymmetry": 0.55}}}, "ground_state": {"method": "r²SCAN", "program": "dft", "energy_above_hull_meV_per_atom": 55, "magnetic_order": "none"}, "notes_on_the_results": {"notes": ["In 10²¹ V/m², Vzz comes out as −2.1 (asymmetry 0.00) at Pt. That isn't given as a value, since it's what is left of large parts that cancel, on which our codes have disagreed."]}, "run_times": {"this_property": ["r²SCAN single point with electric field gradients (18 atoms, 5×5×5 k-mesh): 37 s on 4 vCPUs (Intel Xeon)."]}}